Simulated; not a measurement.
{"material": "Y₃Ge₅ on InP(001)", "family": "semiconductors under one contact", "design": {"semiconductor": "InP", "face": "(001)", "contact": "Y3Ge5"}, "name": "Y₃Ge₅ on InP(001)", "semiconductor": "InP", "semiconductor_face": "(001)", "contact": "Y3Ge5", "contact_structure": "AlB₂ type with ordered vacancies", "contact_space_group": "P-62m", "spin": "none, so any magnetic order is left out", "terminating_element": null, "segregated_element": null, "method": "Periodic cells of alternating semiconductor and contact, each with two interfaces and its own orientation of the contact, which takes the strain. The learned potential PET-MAD chose each cell's endings and arrangement. Our DFT code then relaxed all but the semiconductor's middle in r²SCAN (PAW, 480 eV). A barrier joins r²SCAN's Fermi level to the bulk's HSE06 band edges through the electrostatic potential in that middle, with spin–orbit coupling in the valence edge. It and the interface energy are means of the cell's two interfaces. The interface energy is against the bulk semiconductor and the strained contact, whose strain energy is the learned potential's, at the chemical potentials given, which are in the middle of any range that is left free, and against the pure element for any added atoms. That with no reservoir has each cell at the potentials that favour it least, of those that the two crystals allow. A relaxation has settled once its forces are under 0.12 eV/Å and the next step promises under 0.03 eV, or once they are under 0.35 eV/Å and two steps have gained under 0.03 eV.", "check_against_measurements": {"summary": "The calculated electron barriers were compared with 84 published values, for cleanly laid metals and a few silicides on 16 semiconductors, and their difference between two semiconductors under one contact was 0.42 eV off (root mean square), or 0.38 eV without two partly finished cases. Diamond, SiC, GaN and ZnO were then set aside, as their barriers had been 0.6 to 1.2 eV off in separate checks of changing the contact, and on the other eleven it was 0.30 eV off, against 0.58 eV for predicting none, with barriers that were 0.16 eV too low on average, and nearly 0.4 eV on ZnS, ZnTe and CdTe. The difference between two contacts on one III–V crystal was worse than predicting none, and so was that between two nitrides or other such compounds on Si or Ge. On Ge, counting a later comparison, six of the seven contacts that were calculated under 0.35 eV measure 0.49 to 0.60. The ordered alloys, InAs, GaSb, AlSb, AlP, BP, BAs, BeTe, CdSe, the polar faces of CdS, compound contacts on any of these but Si and Ge, hole barriers, interface energies and the effect of changing the face are unchecked.", "properties": {"electron barrier": {"bar": "missed, with an error in a change of 0.42 eV, against a bar of 0.40 and 1.50 for predicting no change, once two partly finished cases are counted", "least_change_taken_as_resolved": "0.45 eV"}}, "failed": {"a barrier's change between two contacts on one III–V crystal": "an error in a change of 0.22 eV, against a bar of 0.40 and 0.17 for predicting no change", "a barrier's change between two nitrides or other such compounds on Si or Ge": "an error in a change of 0.36 eV, against a bar of 0.40 and 0.26 for predicting no change"}}, "notes": ["every interface is clean and at 0 K; the search lets the outer 3 to 4 Å of each crystal mix, which for a reactive metal can take up most or all of the contact, as that may be only 11 Å thick", "the search is short and can miss the lowest arrangement, and the barriers have no image lowering or band bending", "the k-mesh is shifted to leave out the zone's centre, so states at a band's very edge aren't sampled; a negative barrier means that the Fermi level lies in the band, and its size is rough", "VASP supplied the band edges' small steps from the k-mesh to the true extrema, and the spin–orbit shift"], "caution": "Some of these results are doubtful; see the notes after them.", "electron_barrier_eV": 0.52, "hole_barrier_eV": 0.82, "hse06_band_gap_eV": 1.34, "interface_energy_J_per_m2": -0.28, "interface_energy_with_no_reservoir_J_per_m2": 0.46, "values_are": "means over the cells", "cells_without_a_result": 0, "barrier_standard_error_eV": 0.4, "barrier_standard_error_is": "from these cells' scatter", "chemical_potentials_against_the_elements_eV": {"In": -0.38, "P": -0.38, "Y": -1.02, "Ge": -0.61}, "cells": [{"contact_face": "(11-20)", "contact_strains_percent": [4.8, 0.1], "area_angstrom2": 104.6, "formula": "Ge40In48P55Y32", "electron_barrier_eV": 0.12, "hole_barrier_eV": 1.22, "interface_energy_J_per_m2": -0.31, "k_mesh": [4, 2, 1], "largest_force_eV_per_angstrom": 0.086, "relaxation_settled": true, "thickest_mixed_layer_angstrom": 2.7, "contact_atoms": 72, "contact_atoms_over_3.6_angstrom_from_the_semiconductors": 51, "structure_from_the_learned_potential": {"lattice_angstrom": [[8.349, 0.0, 0.0], [0.0, 12.523, 0.0], [-2.082, 6.291, 41.093]], "species": ["Ge", "Ge", "Ge", "Ge", "Ge", "Ge", "Ge", "Ge", "Ge", "Ge", "Y", "Y", "Y", "Y", "Y", "Y", "P", "P", "P", "P", "P", "P", "Y", "In", "In", "In", "In", "In", "In", "P", "P", "P", "P", "P", "P", "In", "In", "In", "In", "In", "In", "P", "P", "P", "P", "P", "P", "In", "In", "In", "In", "In", "In", "P", "P", "P", "P", "P", "P", "In", "In", "In", "In", "In", "In", "P", "P", "P", "P", "P", "P", "In", "In", "In", "In", "In", "In", "P", "P", "P", "P", "P", "P", "In", "In", "In", "In", "In", "In", "P", "P", "P", "P", "P", "P", "In", "In", "In", "In", "In", "In", "P", "P", "P", "P", "P", "P", "In", "In", "In", "In", "In", "In", "P", "P", "Y", "P", "P", "P", "P", "Y", "Y", "Y", "Y", "Y", "Y", "P", "Ge", "Ge", "Ge", "Ge", "Ge", "Ge", "Ge", "Ge", "Ge", "Ge", "Y", "Y", "Y", "Y", "Y", "Y", "Ge", "Ge", "Ge", "Ge", "Ge", "Ge", "Ge", "Ge", "Ge", "Ge", "Y", "Y", "Y", "Y", "Y", "Y", "Ge", "Ge", "Ge", "Ge", "Ge", "Ge", "Ge", "Ge", "Ge", "Ge", "Y", "Y", "Y", "Y", "Y", "Y"], "cartesian_positions_angstrom": [[2.08, 12.509, -16.53], [6.255, 12.507, -16.58], [6.257, 4.381, -15.732], [6.257, 8.142, -15.754], [2.083, 4.552, -15.684], [2.083, 7.983, -15.711], [2.083, 2.07, -14.848], [2.083, 10.447, -14.843], [6.259, 1.882, -14.772], [6.256, 10.631, -14.762], [0.125, 12.517, -14.063], [4.041, 12.517, -14.066], [4.189, 8.596, -13.701], [4.19, 3.919, -13.691], [8.325, 8.594, -13.701], [8.325, 3.918, -13.693], [4.172, 6.261, -12.124], [0.007, 6.26, -12.125], [4.246, 1.96, -11.761], [8.273, 1.96, -11.762], [8.27, 10.555, -11.766], [4.244, 10.559, -11.767], [6.257, 12.522, -11.642], [6.263, 6.261, -10.637], [2.088, 6.259, -10.584], [2.083, 2.022, -10.352], [2.081, 10.492, -10.358], [6.253, 10.029, -10.142], [6.257, 2.492, -10.138], [2.088, 4.207, -8.977], [2.088, 8.31, -8.978], [6.262, 12.519, -8.879], [2.088, 12.517, -8.817], [6.263, 4.469, -8.746], [6.263, 8.052, -8.747], [4.17, 12.521, -7.373], [4.093, 4.214, -7.386], [4.093, 8.308, -7.386], [0.003, 12.522, -7.373], [0.081, 4.214, -7.385], [0.081, 8.31, -7.386], [4.178, 2.104, -5.927], [4.155, 6.26, -5.879], [4.178, 10.415, -5.925], [-0.002, 2.105, -5.926], [0.021, 6.262, -5.879], [-0.002, 10.416, -5.925], [6.262, 10.436, -4.428], [6.262, 2.087, -4.428], [6.262, 6.262, -4.428], [2.087, 10.436, -4.428], [2.087, 2.087, -4.428], [2.087, 6.262, -4.428], [6.262, 0.0, -2.952], [6.262, 4.174, -2.952], [6.262, 8.349, -2.952], [2.087, 0.0, -2.952], [2.087, 4.174, -2.952], [2.087, 8.349, -2.952], [0.0, 8.349, -1.476], [0.0, 12.524, -1.476], [0.0, 4.174, -1.476], [4.174, 8.349, -1.476], [4.174, 12.524, -1.476], [4.174, 4.174, -1.476], [0.0, 10.436, 0.0], [0.0, 2.087, 0.0], [0.0, 6.262, 0.0], [4.174, 10.436, 0.0], [4.174, 2.087, 0.0], [4.174, 6.262, 0.0], [2.087, 6.262, 1.476], [2.087, 10.436, 1.476], [2.087, 2.087, 1.476], [6.262, 6.262, 1.476], [6.262, 10.436, 1.476], [6.262, 2.087, 1.476], [2.087, 8.349, 2.952], [2.087, 0.0, 2.952], [2.087, 4.174, 2.952], [6.262, 8.349, 2.952], [6.262, 0.0, 2.952], [6.262, 4.174, 2.952], [4.174, 4.174, 4.428], [4.174, 8.349, 4.428], [4.174, 12.524, 4.428], [0.0, 4.174, 4.428], [0.0, 8.349, 4.428], [0.0, 0.0, 4.428], [4.136, 6.264, 5.901], [4.185, 10.445, 5.93], [4.141, 2.074, 5.905], [0.039, 6.264, 5.9], [-0.01, 10.445, 5.93], [0.034, 2.074, 5.905], [6.261, 1.87, 7.284], [6.261, 6.436, 7.268], [6.261, 10.483, 7.44], [2.087, 2.032, 7.436], [2.086, 6.284, 7.436], [2.086, 10.473, 7.405], [6.263, 4.148, 8.455], [2.087, 8.375, 8.878], [6.262, 8.38, 8.895], [2.085, 0.001, 8.965], [2.086, 4.151, 8.925], [6.261, 0.0, 9.008], [4.49, 4.11, 10.127], [8.031, 4.103, 10.133], [0.006, 8.401, 10.371], [4.167, 8.407, 10.371], [4.138, 12.509, 10.526], [0.034, 12.508, 10.529], [4.181, 6.164, 11.72], [-0.009, 6.16, 11.725], [2.088, 4.221, 11.817], [4.136, 10.39, 11.979], [0.03, 10.384, 11.98], [4.141, 2.234, 11.944], [0.032, 2.233, 11.949], [2.088, 7.095, 13.372], [6.26, 6.566, 13.574], [6.258, 10.397, 13.818], [2.084, 10.522, 13.902], [6.258, 1.909, 13.808], [2.087, 1.812, 14.008], [2.088, 4.627, 14.597], [8.291, 12.465, 14.701], [4.229, 12.464, 14.705], [4.217, 8.294, 14.884], [8.307, 8.29, 14.882], [8.341, 5.655, 15.494], [4.183, 5.662, 15.503], [8.284, 2.113, 16.073], [4.235, 2.111, 16.079], [4.186, 10.439, 16.267], [8.332, 10.44, 16.262], [2.086, 12.504, 17.148], [6.26, 12.492, 17.164], [2.084, 3.853, 17.281], [6.26, 4.039, 17.157], [2.083, 8.425, 17.171], [6.26, 8.44, 17.224], [4.135, 6.185, 18.024], [8.387, 6.184, 18.019], [4.178, 11.157, 18.796], [8.35, 11.15, 18.784], [4.19, 1.561, 18.599], [8.332, 1.566, 18.589], [4.194, 4.063, 19.436], [8.332, 4.067, 19.441], [4.166, 8.51, 19.365], [8.358, 8.5, 19.372], [2.084, 6.267, 20.359], [6.26, 6.272, 20.352], [2.08, 10.285, 20.693], [6.265, 10.284, 20.699], [2.079, 2.197, 20.661], [6.265, 2.198, 20.66], [4.175, 12.512, 21.376], [8.349, 12.512, 21.4], [4.179, 4.778, 21.933], [8.346, 4.79, 21.95], [4.174, 7.868, 21.864], [8.35, 7.857, 21.882], [4.171, 10.431, 22.867], [8.348, 10.448, 22.901], [4.172, 2.13, 22.827], [8.348, 2.116, 22.855], [2.098, 12.549, 23.882], [6.245, 12.55, 23.883], [2.093, 4.088, 23.986], [6.253, 4.088, 23.988], [2.094, 8.461, 23.989], [6.252, 8.46, 23.988]]}, "structure_relaxed_in_r2scan": {"lattice_angstrom": [[8.349, 0.0, 0.0], [0.0, 12.523, 0.0], [-2.085, 6.291, 41.079]], "species": ["Ge", "Ge", "Ge", "Ge", "Ge", "Ge", "Ge", "Ge", "Ge", "Ge", "Y", "Y", "Y", "Y", "Y", "Y", "P", "P", "P", "P", "P", "P", "Y", "In", "In", "In", "In", "In", "In", "P", "P", "P", "P", "P", "P", "In", "In", "In", "In", "In", "In", "P", "P", "P", "P", "P", "P", "In", "In", "In", "In", "In", "In", "P", "P", "P", "P", "P", "P", "In", "In", "In", "In", "In", "In", "P", "P", "P", "P", "P", "P", "In", "In", "In", "In", "In", "In", "P", "P", "P", "P", "P", "P", "In", "In", "In", "In", "In", "In", "P", "P", "P", "P", "P", "P", "In", "In", "In", "In", "In", "In", "P", "P", "P", "P", "P", "P", "In", "In", "In", "In", "In", "In", "P", "P", "Y", "P", "P", "P", "P", "Y", "Y", "Y", "Y", "Y", "Y", "P", "Ge", "Ge", "Ge", "Ge", "Ge", "Ge", "Ge", "Ge", "Ge", "Ge", "Y", "Y", "Y", "Y", "Y", "Y", "Ge", "Ge", "Ge", "Ge", "Ge", "Ge", "Ge", "Ge", "Ge", "Ge", "Y", "Y", "Y", "Y", "Y", "Y", "Ge", "Ge", "Ge", "Ge", "Ge", "Ge", "Ge", "Ge", "Ge", "Ge", "Y", "Y", "Y", "Y", "Y", "Y"], "cartesian_positions_angstrom": [[2.085, 12.512, -16.55], [6.251, 12.514, -16.584], [6.258, 4.405, -15.734], [6.258, 8.143, -15.783], [2.081, 4.47, -15.722], [2.083, 8.092, -15.781], [2.083, 2.024, -14.833], [2.084, 10.492, -14.83], [6.26, 1.903, -14.789], [6.26, 10.616, -14.788], [0.103, 12.515, -14.049], [4.063, 12.515, -14.049], [4.186, 8.617, -13.705], [4.185, 3.901, -13.684], [8.331, 8.615, -13.704], [8.33, 3.897, -13.683], [4.162, 6.264, -12.127], [0.009, 6.261, -12.127], [4.234, 1.953, -11.752], [8.282, 1.951, -11.749], [8.279, 10.558, -11.76], [4.236, 10.558, -11.76], [6.257, 12.521, -11.643], [6.26, 6.261, -10.658], [2.086, 6.262, -10.592], [2.085, 2.025, -10.346], [2.083, 10.492, -10.355], [6.258, 10.026, -10.148], [6.258, 2.489, -10.142], [2.086, 4.214, -8.97], [2.086, 8.308, -8.971], [6.26, 12.519, -8.87], [2.086, 12.518, -8.802], [6.261, 4.472, -8.751], [6.261, 8.048, -8.75], [4.174, 12.521, -7.376], [4.096, 4.21, -7.395], [4.095, 8.311, -7.395], [-0.003, 12.522, -7.376], [0.077, 4.21, -7.395], [0.078, 8.312, -7.395], [4.178, 2.105, -5.918], [4.155, 6.261, -5.879], [4.178, 10.416, -5.917], [-0.004, 2.105, -5.919], [0.019, 6.261, -5.879], [-0.004, 10.416, -5.918], [6.262, 10.436, -4.428], [6.262, 2.087, -4.428], [6.262, 6.262, -4.428], [2.087, 10.436, -4.428], [2.087, 2.087, -4.428], [2.087, 6.262, -4.428], [6.262, 0.0, -2.952], [6.262, 4.174, -2.952], [6.262, 8.349, -2.952], [2.087, 0.0, -2.952], [2.087, 4.174, -2.952], [2.087, 8.349, -2.952], [0.0, 8.349, -1.476], [0.0, 12.524, -1.476], [0.0, 4.174, -1.476], [4.174, 8.349, -1.476], [4.174, 12.524, -1.476], [4.174, 4.174, -1.476], [0.0, 10.436, 0.0], [0.0, 2.087, 0.0], [0.0, 6.262, 0.0], [4.174, 10.436, 0.0], [4.174, 2.087, 0.0], [4.174, 6.262, 0.0], [2.087, 6.262, 1.476], [2.087, 10.436, 1.476], [2.087, 2.087, 1.476], [6.262, 6.262, 1.476], [6.262, 10.436, 1.476], [6.262, 2.087, 1.476], [2.087, 8.349, 2.952], [2.087, 0.0, 2.952], [2.087, 4.174, 2.952], [6.262, 8.349, 2.952], [6.262, 0.0, 2.952], [6.262, 4.174, 2.952], [4.174, 4.174, 4.428], [4.174, 8.349, 4.428], [4.174, 12.524, 4.428], [0.0, 4.174, 4.428], [0.0, 8.349, 4.428], [0.0, 0.0, 4.428], [4.136, 6.268, 5.895], [4.183, 10.446, 5.923], [4.14, 2.072, 5.898], [0.038, 6.268, 5.895], [-0.009, 10.446, 5.923], [0.034, 2.072, 5.898], [6.261, 1.878, 7.29], [6.261, 6.431, 7.276], [6.261, 10.481, 7.443], [2.086, 2.037, 7.444], [2.086, 6.279, 7.445], [2.086, 10.468, 7.41], [6.261, 4.152, 8.464], [2.086, 8.378, 8.873], [6.261, 8.38, 8.886], [2.086, -0.006, 8.954], [2.086, 4.152, 8.905], [6.261, 0.004, 9.0], [4.486, 4.114, 10.139], [8.036, 4.113, 10.14], [0.004, 8.395, 10.38], [4.168, 8.396, 10.378], [4.141, 12.518, 10.526], [0.031, 12.518, 10.527], [4.189, 6.172, 11.727], [-0.019, 6.171, 11.729], [2.086, 4.211, 11.848], [4.147, 10.391, 11.974], [0.023, 10.391, 11.975], [4.149, 2.218, 11.94], [0.023, 2.217, 11.942], [2.086, 7.052, 13.401], [6.259, 6.549, 13.6], [6.258, 10.393, 13.819], [2.086, 10.504, 13.899], [6.26, 1.836, 13.817], [2.087, 1.794, 14.019], [2.089, 4.595, 14.587], [8.303, 12.436, 14.79], [4.22, 12.436, 14.791], [4.21, 8.273, 14.92], [8.309, 8.276, 14.917], [8.332, 5.634, 15.519], [4.193, 5.62, 15.517], [8.285, 2.132, 16.084], [4.235, 2.137, 16.079], [4.18, 10.421, 16.317], [8.335, 10.423, 16.317], [2.087, 12.487, 17.178], [6.258, 12.483, 17.175], [2.085, 3.849, 17.262], [6.261, 4.004, 17.153], [2.083, 8.414, 17.194], [6.259, 8.431, 17.235], [4.129, 6.211, 18.05], [8.382, 6.218, 18.054], [4.181, 11.227, 18.856], [8.341, 11.227, 18.854], [4.189, 1.522, 18.604], [8.333, 1.514, 18.611], [4.19, 4.07, 19.404], [8.332, 4.072, 19.405], [4.168, 8.548, 19.36], [8.352, 8.54, 19.363], [2.086, 6.257, 20.338], [6.26, 6.262, 20.308], [2.085, 10.275, 20.699], [6.261, 10.287, 20.716], [2.087, 2.214, 20.629], [6.261, 2.218, 20.629], [4.171, 12.523, 21.44], [8.348, 12.518, 21.45], [4.18, 4.811, 21.9], [8.34, 4.798, 21.91], [4.175, 7.858, 21.837], [8.345, 7.87, 21.85], [4.171, 10.429, 22.862], [8.352, 10.427, 22.864], [4.173, 2.19, 22.788], [8.35, 2.188, 22.78], [2.102, 12.563, 23.892], [6.244, 12.567, 23.894], [2.095, 4.092, 23.976], [6.251, 4.099, 23.98], [2.096, 8.488, 23.987], [6.249, 8.484, 23.985]]}}, {"contact_face": "(11-20)", "contact_strains_percent": [4.8, 0.1], "area_angstrom2": 104.6, "formula": "Ge40In48P54Y30", "electron_barrier_eV": 0.92, "hole_barrier_eV": 0.42, "interface_energy_J_per_m2": -0.24, "rough_electron_barriers_at_the_semiconductors_upper_and_lower_faces_from_the_field_in_its_middle_eV": [1.05, 0.79], "k_mesh": [4, 2, 1], "largest_force_eV_per_angstrom": 0.03, "relaxation_settled": true, "thickest_mixed_layer_angstrom": 0.0, "contact_atoms": 70, "contact_atoms_over_3.6_angstrom_from_the_semiconductors": 54, "structure_from_the_learned_potential": {"lattice_angstrom": [[0.0, 8.349, 0.0], [-12.523, 0.0, 0.0], [2.004, 2.095, 40.812]], "species": ["Ge", "Ge", "Ge", "Ge", "Ge", "Ge", "Ge", "Ge", "Ge", "Ge", "Y", "Y", "Y", "Y", "Y", "Y", "P", "P", "P", "P", "P", "P", "In", "In", "In", "In", "In", "In", "P", "P", "P", "P", "P", "P", "In", "In", "In", "In", "In", "In", "P", "P", "P", "P", "P", "P", "In", "In", "In", "In", "In", "In", "P", "P", "P", "P", "P", "P", "In", "In", "In", "In", "In", "In", "P", "P", "P", "P", "P", "P", "In", "In", "In", "In", "In", "In", "P", "P", "P", "P", "P", "P", "In", "In", "In", "In", "In", "In", "P", "P", "P", "P", "P", "P", "In", "In", "In", "In", "In", "In", "P", "P", "P", "P", "P", "P", "In", "In", "In", "In", "In", "In", "P", "P", "P", "P", "P", "P", "Y", "Y", "Y", "Y", "Y", "Y", "Ge", "Ge", "Ge", "Ge", "Ge", "Ge", "Ge", "Ge", "Ge", "Ge", "Y", "Y", "Y", "Y", "Y", "Y", "Ge", "Ge", "Ge", "Ge", "Ge", "Ge", "Ge", "Ge", "Ge", "Ge", "Y", "Y", "Y", "Y", "Y", "Y", "Ge", "Ge", "Ge", "Ge", "Ge", "Ge", "Ge", "Ge", "Ge", "Ge", "Y", "Y", "Y", "Y", "Y", "Y"], "cartesian_positions_angstrom": [[-8.339, 6.259, -16.301], [-8.339, 2.085, -16.302], [-3.944, 6.26, -15.662], [-3.944, 2.085, -15.662], [-0.266, 6.26, -15.652], [-0.266, 2.085, -15.652], [-10.356, 6.257, -14.656], [-10.357, 2.082, -14.657], [-6.363, 6.258, -14.622], [-6.363, 2.083, -14.622], [-8.361, 4.172, -13.695], [-8.361, 8.346, -13.695], [-4.485, 8.344, -13.52], [-4.485, 4.17, -13.52], [-12.223, 4.173, -13.533], [-12.223, 8.347, -13.533], [-8.348, 2.088, -11.865], [-8.349, 6.262, -11.865], [-4.121, 2.086, -11.81], [-0.057, 6.263, -11.817], [-4.121, 6.26, -11.81], [-0.058, 2.088, -11.817], [-10.43, 2.084, -10.384], [-6.273, 2.084, -10.379], [-10.43, 6.258, -10.383], [-6.273, 6.258, -10.379], [-2.089, 2.085, -10.291], [-2.089, 6.26, -10.29], [-10.435, 4.171, -8.876], [-10.435, 8.345, -8.876], [-6.26, 8.346, -8.874], [-6.26, 4.171, -8.874], [-2.086, 4.172, -8.808], [-2.086, 8.347, -8.808], [-8.35, 4.174, -7.403], [-8.35, 8.348, -7.403], [-4.196, 4.174, -7.379], [-4.196, 8.349, -7.379], [0.023, 4.174, -7.38], [-12.5, 8.348, -7.38], [-8.348, 6.26, -5.903], [-8.348, 2.086, -5.903], [-4.176, 6.261, -5.892], [-4.176, 2.086, -5.892], [-12.519, 6.26, -5.892], [-12.52, 2.086, -5.892], [-6.262, 2.087, -4.428], [-6.262, 6.262, -4.428], [-2.087, 2.087, -4.428], [-2.087, 6.262, -4.428], [-10.436, 2.087, -4.428], [-10.436, 6.262, -4.428], [-6.262, 4.174, -2.952], [-6.262, 0.0, -2.952], [-2.087, 4.174, -2.952], [-2.087, 0.0, -2.952], [-10.436, 4.174, -2.952], [-10.436, 0.0, -2.952], [-4.174, 8.349, -1.476], [-4.174, 4.174, -1.476], [0.0, 8.349, -1.476], [0.0, 4.174, -1.476], [-8.349, 8.349, -1.476], [-8.349, 4.174, -1.476], [-4.174, 2.087, 0.0], [-4.174, 6.262, 0.0], [0.0, 2.087, 0.0], [-12.524, 6.262, 0.0], [-8.349, 2.087, 0.0], [-8.349, 6.262, 0.0], [-2.087, 6.262, 1.476], [-2.087, 2.087, 1.476], [-10.436, 6.262, 1.476], [-10.436, 2.087, 1.476], [-6.262, 6.262, 1.476], [-6.262, 2.087, 1.476], [-2.087, 0.0, 2.952], [-2.087, 4.174, 2.952], [-10.436, 0.0, 2.952], [-10.436, 4.174, 2.952], [-6.262, 0.0, 2.952], [-6.262, 4.174, 2.952], [0.0, 4.174, 4.428], [0.0, 8.349, 4.428], [-8.349, 4.174, 4.428], [-8.349, 8.349, 4.428], [-4.174, 4.174, 4.428], [-4.174, 8.349, 4.428], [-0.033, 6.261, 5.894], [-0.033, 2.087, 5.894], [-8.313, 6.261, 5.896], [-8.313, 2.086, 5.896], [-4.174, 6.261, 5.895], [-4.174, 2.086, 5.895], [-10.437, 2.09, 7.324], [-10.437, 6.264, 7.324], [-6.233, 2.087, 7.421], [-6.233, 6.261, 7.421], [-2.114, 2.089, 7.419], [-2.114, 6.263, 7.419], [-10.441, 8.351, 8.762], [-10.441, 4.177, 8.762], [-2.123, 4.175, 8.894], [-6.214, 4.173, 8.899], [-6.214, -0.002, 8.899], [-2.123, 8.35, 8.893], [-8.384, 4.173, 10.276], [-8.385, 8.348, 10.275], [-12.49, -0.0, 10.296], [-12.49, 4.174, 10.296], [-4.164, 4.168, 10.479], [-4.164, 8.343, 10.479], [-8.447, 2.086, 11.713], [-8.447, 6.261, 11.713], [-12.438, 2.088, 11.734], [-12.438, 6.262, 11.734], [-4.164, 6.255, 12.017], [-4.164, 2.08, 12.016], [-6.467, 6.268, 13.549], [-6.467, 2.093, 13.549], [-10.426, 2.093, 13.651], [-10.426, 6.267, 13.651], [-1.883, 6.27, 13.593], [-1.883, 2.095, 13.593], [-12.46, 0.004, 14.614], [-12.46, 4.179, 14.614], [-8.374, 0.004, 14.688], [-8.374, 4.178, 14.688], [-5.925, 0.008, 15.616], [-5.924, 4.182, 15.616], [-2.272, 0.007, 15.769], [-2.272, 4.182, 15.769], [-10.443, 4.178, 16.161], [-10.443, 8.353, 16.161], [-12.569, 2.093, 16.945], [-12.569, 6.267, 16.945], [-8.325, 2.092, 17.005], [-8.325, 6.266, 17.005], [-4.112, 2.092, 17.072], [-4.112, 6.267, 17.072], [-6.297, 4.176, 18.094], [-6.297, 0.002, 18.094], [-1.71, 4.18, 18.317], [-1.71, 8.354, 18.317], [-11.318, 4.18, 18.643], [-11.318, 0.006, 18.644], [-8.642, 4.18, 19.213], [-8.642, 8.354, 19.213], [-4.103, 4.177, 19.318], [-4.103, 8.351, 19.318], [-6.346, 2.091, 20.312], [-6.346, 6.265, 20.312], [-2.238, 2.094, 20.474], [-2.238, 6.269, 20.474], [-10.389, 2.092, 20.516], [-10.389, 6.267, 20.516], [-12.599, 4.183, 21.226], [-12.599, 0.008, 21.226], [-7.998, 4.177, 21.72], [-7.998, 8.352, 21.72], [-4.812, 4.18, 21.828], [-4.812, 0.005, 21.828], [-2.214, 4.178, 22.664], [-2.214, 8.352, 22.664], [-10.5, 4.178, 22.69], [-10.5, 8.352, 22.69], [-12.623, 2.094, 23.746], [-12.623, 6.268, 23.746], [-8.498, 2.092, 23.856], [-8.498, 6.266, 23.856], [-4.174, 2.092, 23.878], [-4.174, 6.266, 23.878]]}, "structure_relaxed_in_r2scan": {"lattice_angstrom": [[0.0, 8.349, 0.0], [-12.523, 0.0, 0.0], [2.043, 2.096, 40.823]], "species": ["Ge", "Ge", "Ge", "Ge", "Ge", "Ge", "Ge", "Ge", "Ge", "Ge", "Y", "Y", "Y", "Y", "Y", "Y", "P", "P", "P", "P", "P", "P", "In", "In", "In", "In", "In", "In", "P", "P", "P", "P", "P", "P", "In", "In", "In", "In", "In", "In", "P", "P", "P", "P", "P", "P", "In", "In", "In", "In", "In", "In", "P", "P", "P", "P", "P", "P", "In", "In", "In", "In", "In", "In", "P", "P", "P", "P", "P", "P", "In", "In", "In", "In", "In", "In", "P", "P", "P", "P", "P", "P", "In", "In", "In", "In", "In", "In", "P", "P", "P", "P", "P", "P", "In", "In", "In", "In", "In", "In", "P", "P", "P", "P", "P", "P", "In", "In", "In", "In", "In", "In", "P", "P", "P", "P", "P", "P", "Y", "Y", "Y", "Y", "Y", "Y", "Ge", "Ge", "Ge", "Ge", "Ge", "Ge", "Ge", "Ge", "Ge", "Ge", "Y", "Y", "Y", "Y", "Y", "Y", "Ge", "Ge", "Ge", "Ge", "Ge", "Ge", "Ge", "Ge", "Ge", "Ge", "Y", "Y", "Y", "Y", "Y", "Y", "Ge", "Ge", "Ge", "Ge", "Ge", "Ge", "Ge", "Ge", "Ge", "Ge", "Y", "Y", "Y", "Y", "Y", "Y"], "cartesian_positions_angstrom": [[-8.35, 6.26, -16.279], [-8.351, 2.085, -16.279], [-3.992, 6.259, -15.757], [-3.992, 2.084, -15.757], [-0.225, 6.26, -15.7], [-0.225, 2.085, -15.7], [-10.335, 6.26, -14.652], [-10.335, 2.085, -14.652], [-6.379, 6.26, -14.627], [-6.379, 2.085, -14.627], [-8.35, 4.173, -13.655], [-8.35, 8.347, -13.655], [-4.475, 8.347, -13.563], [-4.475, 4.172, -13.563], [-12.227, 4.173, -13.547], [-12.227, 8.348, -13.547], [-8.349, 2.086, -11.862], [-8.349, 6.26, -11.862], [-4.133, 2.085, -11.85], [-0.039, 6.26, -11.839], [-4.133, 6.26, -11.85], [-0.039, 2.086, -11.839], [-10.439, 2.086, -10.364], [-6.254, 2.086, -10.369], [-10.438, 6.26, -10.364], [-6.254, 6.26, -10.369], [-2.092, 2.086, -10.313], [-2.092, 6.26, -10.313], [-10.438, 4.173, -8.873], [-10.438, 8.348, -8.873], [-6.259, 8.347, -8.876], [-6.259, 4.173, -8.876], [-2.088, 4.173, -8.841], [-2.088, 8.348, -8.841], [-8.347, 4.174, -7.395], [-8.347, 8.348, -7.395], [-4.186, 4.174, -7.381], [-4.186, 8.348, -7.381], [0.01, 4.174, -7.381], [-12.513, 8.348, -7.381], [-8.348, 6.261, -5.914], [-8.348, 2.086, -5.914], [-4.176, 6.261, -5.907], [-4.176, 2.086, -5.907], [-12.522, 6.261, -5.907], [-12.522, 2.086, -5.906], [-6.262, 2.087, -4.428], [-6.262, 6.262, -4.428], [-2.087, 2.087, -4.428], [-2.087, 6.262, -4.428], [-10.436, 2.087, -4.428], [-10.436, 6.262, -4.428], [-6.262, 4.174, -2.952], [-6.262, 0.0, -2.952], [-2.087, 4.174, -2.952], [-2.087, 0.0, -2.952], [-10.436, 4.174, -2.952], [-10.436, 0.0, -2.952], [-4.174, 8.349, -1.476], [-4.174, 4.174, -1.476], [0.0, 8.349, -1.476], [0.0, 4.174, -1.476], [-8.349, 8.349, -1.476], [-8.349, 4.174, -1.476], [-4.174, 2.087, 0.0], [-4.174, 6.262, 0.0], [0.0, 2.087, 0.0], [-12.524, 6.262, 0.0], [-8.349, 2.087, 0.0], [-8.349, 6.262, 0.0], [-2.087, 6.262, 1.476], [-2.087, 2.087, 1.476], [-10.436, 6.262, 1.476], [-10.436, 2.087, 1.476], [-6.262, 6.262, 1.476], [-6.262, 2.087, 1.476], [-2.087, 0.0, 2.952], [-2.087, 4.174, 2.952], [-10.436, 0.0, 2.952], [-10.436, 4.174, 2.952], [-6.262, 0.0, 2.952], [-6.262, 4.174, 2.952], [0.0, 4.174, 4.428], [0.0, 8.349, 4.428], [-8.349, 4.174, 4.428], [-8.349, 8.349, 4.428], [-4.174, 4.174, 4.428], [-4.174, 8.349, 4.428], [-0.032, 6.262, 5.902], [-0.032, 2.087, 5.902], [-8.307, 6.262, 5.904], [-8.307, 2.087, 5.904], [-4.17, 6.262, 5.9], [-4.17, 2.087, 5.9], [-10.432, 2.088, 7.316], [-10.432, 6.263, 7.316], [-6.224, 2.088, 7.42], [-6.224, 6.262, 7.42], [-2.113, 2.088, 7.417], [-2.113, 6.262, 7.417], [-10.433, 8.35, 8.755], [-10.433, 4.176, 8.755], [-2.127, 4.175, 8.901], [-6.199, 4.175, 8.907], [-6.199, 0.0, 8.907], [-2.127, 8.35, 8.901], [-8.374, 4.176, 10.258], [-8.374, 8.35, 10.258], [-12.485, 0.002, 10.27], [-12.485, 4.176, 10.27], [-4.157, 4.175, 10.497], [-4.157, 8.35, 10.496], [-8.45, 2.089, 11.705], [-8.45, 6.263, 11.705], [-12.4, 2.09, 11.718], [-12.4, 6.264, 11.718], [-4.138, 6.263, 12.066], [-4.138, 2.088, 12.066], [-6.485, 6.269, 13.516], [-6.485, 2.094, 13.516], [-10.417, 2.094, 13.638], [-10.417, 6.268, 13.638], [-1.812, 6.268, 13.561], [-1.812, 2.094, 13.561], [-12.364, 0.006, 14.668], [-12.364, 4.181, 14.668], [-8.444, 0.007, 14.664], [-8.444, 4.181, 14.664], [-6.06, 0.007, 15.658], [-6.06, 4.181, 15.658], [-2.192, 0.007, 15.775], [-2.192, 4.181, 15.775], [-10.399, 4.181, 16.347], [-10.399, 8.356, 16.347], [-12.549, 2.094, 16.966], [-12.549, 6.268, 16.966], [-8.243, 2.094, 16.973], [-8.243, 6.268, 16.973], [-4.114, 2.094, 17.032], [-4.114, 6.268, 17.032], [-6.302, 4.181, 18.131], [-6.302, 0.007, 18.131], [-1.792, 4.181, 18.277], [-1.792, 8.356, 18.277], [-11.671, 4.181, 18.902], [-11.671, 0.007, 18.902], [-8.712, 4.181, 19.144], [-8.712, 8.356, 19.144], [-4.129, 4.182, 19.36], [-4.129, 8.356, 19.36], [-6.33, 2.094, 20.27], [-6.33, 6.269, 20.27], [-2.13, 2.094, 20.406], [-2.13, 6.268, 20.406], [-10.35, 2.094, 20.51], [-10.35, 6.268, 20.51], [-12.592, 4.181, 21.435], [-12.592, 0.007, 21.435], [-7.945, 4.181, 21.677], [-7.945, 8.356, 21.677], [-4.978, 4.181, 21.869], [-4.978, 0.007, 21.869], [-2.353, 4.182, 22.583], [-2.353, 8.356, 22.583], [-10.41, 4.181, 22.666], [-10.41, 8.356, 22.666], [-12.607, 2.094, 23.717], [-12.607, 6.268, 23.717], [-8.457, 2.094, 23.818], [-8.457, 6.269, 23.818], [-4.166, 2.094, 23.85], [-4.166, 6.269, 23.85]]}}], "notes_on_the_results": {"notes": ["in cells 1 and 2 the two interfaces together are rich in the semiconductor's anions, as the search could choose among a face's endings and add atoms; a real contact with fewer to draw on could have another barrier", "in 1 of its 2 cells the two crystals have mixed, so the interface isn't abrupt: the barrier there is that of the mixed layer found, and not of the contact's own crystal and face, and the interface energy includes the heat of that reaction, as far as this thin cell and short search let it go", "the search could add or remove atoms at the chemical potentials given, as if from a reservoir, and the interface energy includes what that gained; had the two crystals been their only source, with pure elements left over, the same cells would give 0.46 J/m², or less if those elements reacted in turn"]}, "run_times": ["structure search with the learned potential PET-MAD, 2 runs (172 to 175 atoms): 645 to 701 s each on 16 vCPUs (AMD EPYC).", "r²SCAN relaxation in our DFT code, 2 runs (172 to 175 atoms): 436 to 486 s each on 16 vCPUs (AMD EPYC, Intel Xeon).", "r²SCAN single point in our DFT code (175 atoms): 220 s on 60 vCPUs (AMD EPYC).", "r²SCAN single point in our DFT code (172 atoms): 59 s on 60 vCPUs (AMD EPYC)."]}